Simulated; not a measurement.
{"formula": "Y4PdAg3", "space_group": "P4/mmm", "property": "orbital make-up of the electronic states", "method": {"name": "r²SCAN, with Löwdin's projections of the states", "program": "our DFT code", "known_error": "In our tests on 61 crystals, our DFT code and VASP agreed within 0.05 eV on a centre and 1 point on a share nine times in ten, but another choice of orbitals often changes a share by 10 to 60% of itself, and typically moves a centre by 0.1 eV, or by 0.3 for an early metal's d and 0.7 for a metal's p."}, "notes": ["Our DFT code projects the states on free atoms' orbitals, made orthogonal by Löwdin's method, and our own script averages over energy, so counts and shares are approximate.", "A shell's centre is the mean energy of the middle 80% of its filled states, over all its element's atoms, and its marks are the means around their 10% and 90% points. Its count includes its share of the bonds, so a formally empty shell has one too.", "Energies are from the Fermi level, and states are counted down to −12 eV, or −17 for Y 4d. A shell may have gaps between its marks, so its centre is a mean and needn't be a level. Weight in a distant band can pull a mark far out, and the centre too.", "Densities of states are of both spins, and are converged to about 5%, except beside narrow peaks and in dips. Those at the Fermi level are averaged over about 0.1 eV, so beside a steep edge they take in its tail.", "The rest of the states lies in shells that aren't named, such as most elements' outer s, or in no orbital, as between the atoms. Most metals' empty p shells aren't projected on, so their neighbours' counts and shares take in part of that weight.", "The d shell of Y is wide enough to take in part of the neighbours' states, so its weight in the filled states and at the Fermi level can be too high."], "values": {"filled_shells": {"Y 4d": {"electrons_per_atom": 2.1, "centre_eV": -1.97, "lower_mark_eV": -5.0, "upper_mark_eV": -0.2}, "Pd 4d": {"electrons_per_atom": 9.3, "centre_eV": -3.3, "lower_mark_eV": -3.9, "upper_mark_eV": -2.4}, "Ag 4d": {"electrons_per_atom": 9.7, "centre_eV": -5.24, "lower_mark_eV": -5.6, "upper_mark_eV": -4.7}}, "states_at_the_fermi_level_per_eV_per_atom": 0.62, "mean_states_per_eV_per_atom_in_ranges_from_the_fermi_level": {"−1.5 to 0 eV": 0.55, "−0.3 to 0 eV": 0.72, "0 to 0.3 eV": 0.6, "0 to 1.5 eV": 0.82}, "shares_at_the_fermi_level_percent": {"Y 4d": 65, "Ag 4d": 4, "Pd 4d": 4, "the rest": 28}, "states_at_the_fermi_level_per_eV_per_atom_of_its_element": {"Y 4d": 0.8, "Pd 4d": 0.19, "Ag 4d": 0.064}}, "structure": {"cell": {"a": 3.583, "c": 14.454}, "sites": [["Y", "2g", 0, 0, 0.1175], ["Y", "2g", 0, 0, 0.3729], ["Pd", "1c", 0.5, 0.5, 0], ["Ag", "1d", 0.5, 0.5, 0.5], ["Ag", "2h", 0.5, 0.5, 0.2467]], "relaxed_in": "r²SCAN", "starting_structure": "a calculated one from the Alexandria database"}, "ground_state": {"method": "r²SCAN", "program": "our DFT code", "energy_above_hull_meV_per_atom": 11, "magnetic_order": "none"}, "notes_on_the_results": {"notes": ["Within 1.5 eV of the Fermi level the density of states, per eV and atom and averaged over about 0.1 eV, is highest (1.36) at +0.70 eV. It stays above half of that from +0.38 to +1.18 eV. Within 1.5 eV of the Fermi level it is lowest (0.22) at the lower end of that range."]}, "run_times": {"this_property": ["Our DFT code, r²SCAN single point with density of states (8 atoms, 300 k-points, 1,620-point k-mesh for the density of states): 14 s on 16 vCPUs (AMD EPYC)."]}}